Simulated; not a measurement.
{"formula": "NaCl·2H2O", "space_group": "P2_1/c", "property": "electronic permittivity and Born charges", "method": {"name": "HSE06 perturbation theory, with the ions held, on the structure from r²SCAN+rVV10", "program": "dft", "known_error": "In our tests of HSE06 on 19 crystals without moments, the electronic permittivity was typically 2% from the measured one, and at worst 35% too low, but no tested crystal was molecular or hydrogen-bonded."}, "notes": ["The indices and the reflectance, at normal incidence, hold well below the gap and above the vibrations, and the polarisability is by Clausius and Mossotti's relation. A single permittivity is a mean over directions, and the single index and the reflectance follow from the mean electronic permittivity. The principal indices are listed lowest first, and the birefringence is their spread.", "Tensors have x along a and y in the plane of a and b, and a Born tensor is that of the atom at its site's listed position, with a row for each direction of the field. An element's sites are numbered in the structure's order.", "The structure's stability wasn't tested in HSE06.", "The remaining notes are on the crystal's structure and ground state.", "The gap in r²SCAN+rVV10 is typically 20 to 30% too narrow, by our tests."], "structure": {"cell": {"a": 6.281, "b": 10.021, "c": 6.423, "beta": 115.24}, "sites": [["Na", "4e", 0.0183, 0.1692, 0.4535], ["O", "4e", 0.2156, 0.6785, 0.8296], ["O", "4e", 0.2319, 0.0101, 0.7345], ["H", "4e", 0.2248, 0.5874, 0.7798], ["H", "4e", 0.2527, 0.0418, 0.8856], ["H", "4e", 0.3744, 0.6955, 0.9451], ["H", "4e", 0.386, 0.5212, 0.2536], ["Cl", "4e", 0.2904, 0.122, 0.2159]], "relaxed_in": "r²SCAN+rVV10", "starting_structure": "a measured one from the Crystallography Open Database"}, "values": {"electronic_permittivity": 2.17, "refractive_index": 1.47, "principal_refractive_indices": [1.47, 1.471, 1.482], "birefringence": 0.012, "reflectance_below_the_gap": 0.037, "electronic_polarisability_Å3_per_formula_unit": 6.14, "electronic_permittivity_tensor": [[2.16, 0, -0.01], [0, 2.16, 0], [-0.01, 0, 2.2]], "born_charges_e": [{"site": "Na", "mean": 1.09, "tensor": [[1.12, 0.03, 0], [0.03, 1.08, 0.03], [0, 0.03, 1.06]]}, {"site": "O1", "mean": -0.98, "tensor": [[-0.85, 0.04, -0.04], [0.03, -1.09, -0.04], [-0.08, -0.09, -0.99]]}, {"site": "O2", "mean": -1.02, "tensor": [[-1.11, 0.16, 0.18], [0.17, -0.95, -0.1], [0.19, -0.11, -1.01]]}, {"site": "H1", "mean": 0.52, "tensor": [[0.33, -0.16, -0.04], [-0.1, 0.86, 0.17], [-0.03, 0.18, 0.38]]}, {"site": "H2", "mean": 0.53, "tensor": [[0.37, -0.07, -0.23], [-0.07, 0.41, 0.21], [-0.25, 0.23, 0.8]]}, {"site": "H3", "mean": 0.47, "tensor": [[0.41, 0.05, 0.12], [0.02, 0.37, -0.1], [0.15, -0.06, 0.63]]}, {"site": "H4", "mean": 0.5, "tensor": [[0.81, 0.26, -0.03], [0.27, 0.44, 0.02], [-0.03, 0.02, 0.27]]}, {"site": "Cl", "mean": -1.11, "tensor": [[-1.07, 0.08, 0.04], [0.1, -1.12, -0.04], [0.05, -0.04, -1.14]]}]}, "ground_state": {"method": "r²SCAN+rVV10", "program": "dft", "energy_above_hull_meV_per_atom": 6, "magnetic_order": "none"}, "notes_on_the_results": {"notes": ["Light that passes straight through the layers has indices of 1.471 and 1.481, which differ by 0.010."]}, "run_times": {"this_property": ["HSE06 single point (32 atoms, 8 k-points): 8 s on 16 vCPUs (Intel Xeon).", "HSE06 DFPT permittivity and Born charges with their ground state (32 atoms, 8 k-points, further k-points of its own for the field's response): 50 s on 16 vCPUs (Intel Xeon).", "Together these used 15 vCPU-minutes."]}}